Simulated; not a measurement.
{"material": "amorphous Al₆₈Sr₃₂ oxide", "family": "amorphous high-κ oxides", "design": {"base": "Al", "second": "Sr", "second_percent": 32, "third": null, "third_percent": 0, "fourth": null, "fourth_percent": 0, "nitrogen": 0}, "nominal_atomic_percent": {"Al": 29.06, "O": 57.26, "Sr": 13.68}, "method": "One cell of this glass, which learned potentials quenched from the melt and DFT then relaxed. One cell's values scatter about the glass's. Springs kept the hot anions from pairing. So fast a quench leaves more disorder than a real glass has, and the composition may really crystallise or unmix. VASP then calculated the cells in r²SCAN+rVV10 at one k-point, without spin. A cell counts as relaxed if no force is over 0.15 eV/Å. A learned potential proposes how the ions follow a strain or a field, and directions in which it slides are pinned. That can leave one cell's modulus a fifth too high. The moduli are Voigt's averages, an upper bound. Neighbours are counted within 1.32 times the cation's usual distance to its three nearest anions, and their means are over the cations. The mean bond length averages each kind of bond's median. The formation energy is from the elements' crystals and molecules, whose runs had their own cutoff and k-meshes, with no correction. The electrons' responses are plain r²SCAN's. The spectrum is of independent electrons on a finer mesh, with the empty bands raised by HSE06's shift. Tauc's line is fitted where α is 30,000 to 200,000 per cm, and no gap is given where it ends well below the cells' lowest transitions. The index is at 633 nm, from ε∞ in a finite field, with that spectrum's dispersion.", "check_against_measurements": {"summary": "Against measurements on dense films and bulk glasses of oxides and oxynitrides, this method's mean error, and its root-mean-square error in a change, were: density 1% low and 5% (45 cases); Young's modulus 18% low and 21% (29 cases); index 1% high and 3% (34 cases); dielectric constant κ 3% low and 37% (76 cases); Tauc gap 13% low and 23% (31 cases, and 1 with no value). Over amorphous materials of all sorts, they were 1% high and 2% for 50 bond lengths, and 1% high and 13% for 53 coordination numbers. No formation energy or thermal conductivity was compared.", "properties": {"density": {"bar": "met", "least_change_taken_as_resolved": "12%"}, "Young's modulus": {"bar": "missed, with an error in a change of 21% (23% among films), against a bar of 11% and 64% for predicting no change", "least_change_taken_as_resolved": "26%"}, "refractive index": {"bar": "missed, with an error in a change of 4.1% among films, against a bar of 3.5% and 19% for predicting no change", "least_change_taken_as_resolved": "7%"}, "dielectric constant κ": {"bar": "missed, with an error in a change of 37% (45% among films), against a bar of 15% and 90% for predicting no change", "least_change_taken_as_resolved": "57%"}, "Tauc gap": {"bar": "missed, with an error in a change of 23%, against a bar of 9% and 39% for predicting no change", "least_change_taken_as_resolved": "26%"}, "mean bond length": {"bar": "missed, with an error in a change of 2.7% among films, against a bar of 2% and 22% for predicting no change", "least_change_taken_as_resolved": "4%"}, "mean coordination number": {"bar": "missed, with an error in a change of 13% (15% among films), against a bar of 10% and 69% for predicting no change", "least_change_taken_as_resolved": "17%"}}}, "atoms_in_the_cell": {"Al": 30, "O": 59, "Sr": 14}, "density_g_per_cm3": 3.467, "youngs_modulus_gpa": 87.473, "mean_coordination": 4.727, "mean_bond_length_angstrom": 2.087, "formation_energy_ev_per_atom": -3.249, "static_dielectric_constant": 8.889, "refractive_index": 1.67, "tauc_gap_ev": 5.128, "bulk_modulus_gpa": 78.364, "shear_modulus_gpa": 33.286, "electronic_dielectric_constant": 2.739, "hse06_gap_between_levels_at_gamma_ev": 4.584, "failures": [], "structure_from_the_learned_potential": {"cubic_cell_side_angstrom": 11.274, "positions_angstrom": {"Al": [[2.172, 5.182, 9.268], [8.959, 0.062, 3.527], [10.283, 5.192, 1.471], [7.907, 7.241, 2.165], [10.574, 7.89, 7.199], [4.809, 3.775, 9.697], [8.066, 9.202, 11.079], [5.339, 2.307, 0.891], [4.28, 1.882, 3.766], [2.434, 1.069, 5.824], [1.73, 9.569, 1.611], [10.964, 10.505, 10.931], [10.499, 2.257, 1.965], [7.871, 9.415, 4.671], [9.348, 1.407, 9.205], [3.485, 9.85, 10.456], [10.94, 3.559, 10.387], [1.724, 6.483, 0.883], [8.214, 7.438, 9.105], [10.402, 8.016, 0.347], [3.197, 10.115, 4.207], [1.745, 6.744, 6.487], [5.917, 11.16, 10.204], [8.432, 10.116, 7.652], [8.002, 1.087, 0.746], [3.7, 1.146, 8.899], [10.917, 1.888, 4.842], [3.808, 7.234, 4.876], [6.86, 6.212, 4.319], [1.412, 7.958, 9.452]], "O": [[7.632, 7.792, 3.931], [1.699, 5.343, 7.567], [9.654, 6.91, 1.826], [6.859, 2.007, 1.676], [1.764, 9.594, 3.344], [5.328, 0.445, 8.599], [2.692, 11.205, 9.682], [5.584, 3.877, 0.034], [11.191, 2.397, 0.391], [7.296, 10.713, 3.601], [3.298, 9.529, 0.872], [1.013, 8.015, 7.74], [10.055, 3.034, 8.858], [4.101, 2.669, 2.126], [3.402, 6.402, 1.155], [3.577, 7.323, 6.647], [5.128, 6.123, 4.556], [6.778, 6.47, 9.081], [9.71, 3.811, 2.358], [7.901, 9.227, 9.161], [7.112, 5.707, 2.603], [9.657, 9.66, 0.557], [8.402, 0.58, 7.971], [3.035, 8.5, 9.445], [10.658, 0.306, 9.614], [2.865, 2.348, 4.728], [9.411, 6.891, 7.996], [6.031, 3.55, 8.45], [4.981, 0.761, 0.145], [0.733, 5.369, 1.798], [9.568, 9.793, 4.172], [4.329, 8.783, 4.279], [10.02, 9.521, 7.197], [8.96, 7.531, 10.688], [9.299, 0.892, 1.947], [10.01, 4.886, 11.049], [7.3, 9.631, 6.343], [0.783, 8.015, 1.248], [4.015, 0.177, 3.428], [2.9, 1.563, 7.431], [7.545, 5.158, 5.486], [1.285, 3.801, 9.815], [0.135, 8.898, 10.184], [11.04, 3.53, 5.473], [5.211, 9.573, 10.17], [8.351, 1.931, 10.555], [5.687, 2.408, 4.644], [7.065, 8.298, 1.052], [7.343, 10.862, 0.002], [11.143, 6.889, 5.87], [2.917, 10.639, 5.876], [0.658, 1.006, 5.995], [3.675, 2.514, 9.933], [2.196, 6.509, 4.693], [3.924, 5.255, 9.326], [0.371, 1.97, 3.226], [9.236, 1.415, 4.623], [1.466, 6.445, 10.34], [0.887, 10.876, 0.836]], "Sr": [[7.732, 3.184, 3.652], [2.217, 1.615, 0.475], [0.957, 3.022, 7.532], [4.786, 5.01, 2.282], [5.465, 5.519, 7.173], [7.797, 4.301, 10.179], [5.519, 10.146, 2.043], [4.702, 9.423, 7.273], [11.222, 8.052, 3.754], [6.481, 1.71, 6.838], [1.424, 4.203, 3.882], [4.924, 7.171, 10.644], [0.844, 10.635, 7.798], [9.603, 4.982, 6.592]]}}, "structure_relaxed_by_dft": {"cubic_cell_side_angstrom": 11.259, "positions_angstrom": {"Al": [[2.167, 5.195, 9.24], [8.975, 0.022, 3.483], [10.273, 5.153, 1.451], [7.896, 7.204, 2.17], [10.559, 7.893, 7.171], [4.787, 3.798, 9.726], [8.034, 9.173, 11.069], [5.338, 2.338, 0.908], [4.276, 1.884, 3.763], [2.468, 1.071, 5.838], [1.699, 9.53, 1.626], [10.911, 10.48, 10.942], [10.505, 2.23, 1.937], [7.877, 9.382, 4.659], [9.305, 1.409, 9.185], [3.468, 9.834, 10.461], [10.943, 3.536, 10.347], [1.719, 6.471, 0.871], [8.178, 7.449, 9.055], [10.369, 7.967, 0.32], [3.177, 10.111, 4.178], [1.753, 6.771, 6.454], [5.906, 11.163, 10.226], [8.412, 10.118, 7.632], [7.987, 1.091, 0.741], [3.684, 1.175, 8.937], [10.945, 1.868, 4.802], [3.817, 7.265, 4.841], [6.877, 6.176, 4.34], [1.402, 7.961, 9.43]], "O": [[7.656, 7.746, 3.939], [1.735, 5.366, 7.532], [9.633, 6.861, 1.795], [6.865, 2.028, 1.681], [1.726, 9.567, 3.362], [5.313, 0.475, 8.636], [2.683, 11.197, 9.691], [5.584, 3.919, 0.062], [11.209, 2.381, 0.367], [7.309, 10.665, 3.565], [3.267, 9.513, 0.889], [1.012, 8.028, 7.717], [10.045, 3.014, 8.825], [4.104, 2.709, 2.149], [3.397, 6.409, 1.158], [3.568, 7.381, 6.607], [5.144, 6.141, 4.581], [6.731, 6.497, 9.032], [9.702, 3.772, 2.336], [7.875, 9.237, 9.143], [7.118, 5.666, 2.623], [9.622, 9.602, 0.572], [8.365, 0.599, 7.937], [3.033, 8.492, 9.435], [10.578, 0.278, 9.617], [2.886, 2.369, 4.755], [9.378, 6.897, 7.949], [6.006, 3.568, 8.476], [4.98, 0.778, 0.188], [0.738, 5.339, 1.777], [9.576, 9.747, 4.152], [4.32, 8.785, 4.164], [10.006, 9.527, 7.196], [8.917, 7.503, 10.643], [9.309, 0.866, 1.906], [10.018, 4.869, 11.009], [7.295, 9.586, 6.332], [0.765, 7.984, 1.242], [3.935, 0.203, 3.357], [2.914, 1.583, 7.449], [7.533, 5.091, 5.503], [1.278, 3.813, 9.749], [0.12, 8.884, 10.171], [11.036, 3.518, 5.426], [5.201, 9.576, 10.196], [8.311, 1.947, 10.531], [5.692, 2.365, 4.645], [7.04, 8.25, 1.051], [7.335, 10.842, 0.019], [11.143, 6.874, 5.857], [2.972, 10.636, 5.861], [0.692, 1.004, 5.977], [3.661, 2.535, 9.99], [2.214, 6.511, 4.66], [3.914, 5.272, 9.326], [0.42, 1.958, 3.183], [9.276, 1.378, 4.567], [1.459, 6.446, 10.319], [0.854, 10.838, 0.858]], "Sr": [[7.738, 3.155, 3.67], [2.247, 1.551, 0.608], [0.974, 3.047, 7.484], [4.775, 5.033, 2.316], [5.411, 5.523, 7.171], [7.782, 4.338, 10.174], [5.494, 10.098, 2.048], [4.7, 9.421, 7.353], [11.194, 7.982, 3.728], [6.446, 1.772, 6.872], [1.455, 4.199, 3.857], [4.921, 7.162, 10.653], [0.817, 10.647, 7.81], [9.604, 4.952, 6.598]]}}, "run_times": ["melt and quench on the learned potential PET-MAD-S 1.6 (with VASP's single points, to correct its pressure), 6 runs (98 to 103 atoms): 6,741 to 10,944 s each on 4 vCPUs (AMD EPYC).", "r²SCAN+rVV10 relaxation in VASP, 6 runs (98 to 103 atoms): 309 to 832 s each on 16 vCPUs (AMD EPYC, Intel Xeon).", "r²SCAN response to a field in VASP, 4 runs (103 atoms): 737 to 1,138 s each on 16 vCPUs (AMD EPYC, Intel Xeon).", "r²SCAN+rVV10 force constants in VASP, 4 runs (103 atoms): 472 to 678 s each on 16 vCPUs (AMD EPYC, Intel Xeon).", "r²SCAN+rVV10 elastic constants in VASP, 6 runs (98 to 103 atoms): 952 to 1,231 s each on 16 vCPUs (AMD EPYC, Intel Xeon).", "HSE06 levels in VASP, 4 runs (103 atoms): 147 to 329 s each on 16 vCPUs (AMD EPYC, Intel Xeon).", "r²SCAN optical spectrum in VASP, 4 runs (103 atoms): 667 to 944 s each on 16 vCPUs (AMD EPYC, Intel Xeon)."]}